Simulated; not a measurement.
{"formula": "Sr2CaAsCl3", "space_group": "P4/mmm", "property": "Bader charges", "method": {"name": "r²SCAN+rVV10, with Bader's analysis of the density", "program": "our DFT code", "known_error": "In our tests on over 100 crystals, our DFT code's and VASP's mean charges of an element differed by 0.01 e in the median, and by about 0.3 e at most, in perchlorates, where our DFT code's match a calculation with all the electrons."}, "notes": ["A Bader charge is not an oxidation state: in a salt it's usually smaller, and in an alloy it also counts how the atoms share the space.", "Our own script averages the atoms' charges, and gives any maximum of the density on a bond between two like atoms of a non-metal or metalloid to those atoms.", "The remaining notes are on the crystal's structure and ground state.", "The gap in r²SCAN+rVV10 is typically 20 to 30% too narrow, by our tests."], "structure": {"cell": {"a": 6.006, "c": 5.851}, "sites": [["Sr", "2e", 0, 0.5, 0.5], ["Ca", "1a", 0, 0, 0], ["As", "1b", 0, 0, 0.5], ["Cl", "1d", 0.5, 0.5, 0.5], ["Cl", "2f", 0, 0.5, 0]], "relaxed_in": "r²SCAN+rVV10", "starting_structure": "a calculated one from the Open Quantum Materials Database"}, "values": {"mean_charges_e": {"Sr": 1.52, "Ca": 1.53, "As": -2.01, "Cl": -0.85}, "mean_basin_volumes_Å3": {"Sr": 19.0, "Ca": 15.1, "As": 44.2, "Cl": 36.7}}, "ground_state": {"method": "r²SCAN+rVV10", "program": "our DFT code", "energy_above_hull_meV_per_atom": 36, "magnetic_order": "none"}, "run_times": {"this_property": ["Our DFT code, r²SCAN+rVV10 single point with Bader charges (7 atoms, 180 k-points): 16 s on 4 vCPUs (AMD EPYC)."]}}